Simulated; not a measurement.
{"formula": "CaNi2O4", "space_group": "C2/c", "property": "band gap and magnetic moments under pressure", "method": {"name": "r²SCAN+U (U = 2.4 eV on Ni), from cells of slightly less and more volume with the shape and atoms relaxed, at 0 K", "program": "dft", "known_error": "In our tests of r²SCAN on nine mostly stiff crystals without moments, the gap's dE/d ln V was on average 1.0 eV from the measured one and its dE/dP 7 meV per GPa, though a soft crystal's error per GPa can be many times that, and those tests say nothing of a magnet's slopes."}, "notes": ["The remaining notes are on the crystal's structure and ground state.", "In our tests on oxides, the gap in r²SCAN with a U missed measured ones by 0.5 eV on average, and was about as often too wide as too narrow.", "r²SCAN+U can choose the wrong magnetic order, or give one to a crystal that really has none."], "caution": "Some of these results are doubtful; see the notes after them.", "values": {"gap_slope_with_pressure_meV_per_GPa": null, "gap_slope_with_log_volume_eV": null, "least_direct_gap_slope_with_log_volume_eV": 0.07, "log_moment_slope_with_log_volume": 0.35, "hydrostatic_bulk_modulus_GPa": 86.3}, "structure": {"cell": {"a": 7.713, "b": 8.817, "c": 5.886, "beta": 129.21}, "sites": [["Ca", "4e", 0, 0.3872, 0.25], ["Ni", "4a", 0, 0, 0], ["Ni", "4c", 0.25, 0.25, 0], ["O", "8f", 0.0158, 0.2125, 0.0001], ["O", "8f", 0.2338, 0.0368, 0.9062]], "relaxed_in": "r²SCAN+U (U = 2.4 eV on Ni)", "starting_structure": "a calculated one from the Materials Project"}, "ground_state": {"method": "r²SCAN+U", "program": "dft", "energy_above_hull_meV_per_atom": 83, "band_gap_eV": 1.01, "magnetic_order": "antiferromagnetic"}, "notes_on_the_results": {"notes": ["With 2% less and more volume (steps of 0.02 in ln V), and the shape and atoms relaxed, in the same magnetic order, the pressure changes by +1.91 and −1.54 GPa, which is a bulk modulus of 86.3 GPa. Each 1% of volume changes a by 1.41%, b by −0.10% and c by 0.49%, and the angles too.", "The r²SCAN+U gap changes by −55 meV when squeezed and by +37 meV when stretched. Those make no single slope. The squeezed side alone gives a dE/d ln V of 2.75 eV and the stretched side 1.87, and neither counts as a result.", "The least direct gap changes by −3 meV when squeezed and by −1 meV when stretched, so its dE/d ln V is 0.07 eV and its dE/dP is −0.8 meV per GPa. The two sides differ, so that slope is rough.", "The integral of the spin density's size, which is 0.39 μB per atom, changes by −0.60% when squeezed and by +0.80% when stretched, so d ln m/d ln V is 0.35.", "A slope of under 1 eV in the volume is within the method's error, so even its sign is unsure.", "The remaining notes are on the crystal's structure and ground state.", "The crystal's relaxation began in space group P-1 with 14 atoms in the primitive cell, and ended within 0.03 Å of the higher symmetry of space group C2/c.", "Another structure of this formula, one from the Materials Project in space group Pnma, lies 74 meV per atom below the crystal."]}, "run_times": {"this_property": ["r²SCAN+U relaxation in a fixed cell, 11 runs (14 atoms, 294 k-points, spin-polarised): from 39 s (3 steps) to 93 s (5 steps) on 16 vCPUs (AMD EPYC), summing to 11 min.", "r²SCAN+U single point with band energies, 3 runs (14 atoms, 294 k-points, bands at 122 k-points, spin-polarised): 31 to 75 s each on 16 vCPUs, summing to 2.3 min.", "Together these used 3.6 vCPU-hours."]}}